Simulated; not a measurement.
{"formula": "NbVPd2", "space_group": "P4/mmm", "property": "electric field gradients and quadrupole couplings", "method": {"name": "r²SCAN", "program": "our DFT code", "known_error": "In our tests on 74 crystals, none a known magnet or with a U, 83 quadrupole couplings lay typically 10% from the measured ones, but small ones can be far off, and in four salts with nearly degenerate d orbitals Fe's Mössbauer splittings were mostly 1.6 to 3 times too large."}, "notes": ["The gradients are for atoms at rest. Vzz is the tensor's principal value of largest size. A coupling is the size of eQVzz/h, for the isotope's tabulated quadrupole moment Q (Stone, IAEA, INDC(NDS)-0833, 2021).", "The gradient at Pd is what is left of large parts that cancel. In our repeats of gradients over 0.3 × 10²¹ V/m² that passed our other checks, our DFT code's and VASP's sizes differed by over a quarter at 3 of 36 sites of Pd and 12 of 55 of Pt.", "The gradients are those of the magnetic state, whose order, uneven filling of the orbitals or slight distortion can give a site a gradient or an asymmetry that the structure's symmetry forbids. Where it makes a site's atoms differ, the largest is given. An NQR line leaves out the hyperfine field of that order, which would split it."], "caution": "Some of these results are doubtful; see the notes after them.", "structure": {"cell": {"a": 2.776, "c": 7.931}, "sites": [["Nb", "1a", 0, 0, 0], ["V", "1b", 0, 0, 0.5], ["Pd", "2h", 0.5, 0.5, 0.2616]], "relaxed_in": "r²SCAN", "starting_structure": "a calculated one from the Alexandria database"}, "values": {"sites": {"Nb": {"Vzz_1e21_V_per_m2": -1.8, "asymmetry": 0.02, "Vzz_axis": "along c", "isotope": "93Nb", "quadrupole_coupling_size_MHz": 13.9, "highest_NQR_line_MHz": 2.32}, "V": {"Vzz_1e21_V_per_m2": -2.73, "asymmetry": 0.16, "isotope": "51V", "quadrupole_coupling_size_MHz": 3.44, "highest_NQR_line_MHz": 0.735}, "Pd": {"Vzz_1e21_V_per_m2": -0.97, "asymmetry": 0.61, "isotope": "105Pd", "quadrupole_coupling_size_MHz": 15.4, "highest_NQR_line_MHz": 4.35}}}, "ground_state": {"method": "r²SCAN", "program": "our DFT code", "energy_above_hull_meV_per_atom": 83, "magnetic_order": "antiferromagnetic"}, "notes_on_the_results": {"notes": ["By Löwdin's projections, Nb's d orbitals hold 4.32 electrons, and dxy + dx²−y² − (dxz + dyz)/2 − dz² is +0.27, with z along the axis of Vzz. These counts move charge from anions to cations, so they compare only between sites with like neighbours, and to about 0.03 electron. A positive imbalance makes Vzz more positive, but uneven p orbitals, which aren't counted, often outweigh it.", "At V and Pd, a coarser mesh of k-points may change the gradient by up to a quarter, or by 0.04 × 10²¹ V/m² where it is small.", "The remaining notes are on the crystal's structure and ground state.", "Only some starts reach its moments, and DFT often gives such a metal moments that the real one lacks, so this one's may not be real.", "In its magnetic order, a distortion strains the crystal by up to 0.4%, which is averaged out in the structure that is given."]}, "run_times": {"this_property": ["Our DFT code, r²SCAN single point with electric field gradients, 2 runs (8 atoms, spin-polarised): 39 s (1,440 k-points) and 81 s (3,360 k-points) on 16 vCPUs (AMD EPYC).", "Our DFT code, r²SCAN single point (8 atoms, 1,728 k-points, spin-polarised): 2.5 min on 16 vCPUs (Intel Xeon).", "Together these used 73 vCPU-minutes."]}}